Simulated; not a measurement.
{"formula": "Mg6TiO8", "space_group": "Fm-3m", "property": "lattice thermal conductivity", "of": {"temperature_K": 600}, "method": {"name": "the phonons' Boltzmann equation with three-phonon, four-phonon and isotope scattering, and wave-like tunnelling between branches, on forces from r²SCAN", "program": "The DFT code, phono3py 4.13 and FourPhonon 1.3, with our own scripts for the force constants", "known_error": "In our test of r²SCAN near 300 K on 44 crystals that are bonded in three dimensions, it lay typically 13% above single crystals' measured values and 50% above polycrystals', and one in ten was off by a factor of 2."}, "notes": ["The crystal is taken as perfectly ordered, and any mixing of its elements on one kind of site, as in a solid solution, would usually lower the conductivity, and greatly if their masses differ widely.", "The conductivity is a mean over directions, for the perfect lattice as it is at 0 K, whether or not that survives to this temperature.", "The force constants were fitted to the forces in 42 randomly displaced supercells, with Born charges found by perturbation theory with r²SCAN.", "The strongest bonds set the cubic forces' share, which says little of a loosely held atom.", "The carriers' medians are weighted by the heat that each mode carries, and that of the free path needn't be the product of the other two. These medians follow whichever modes still carry the heat, so more scattering can raise them.", "Branches are counted from the lowest at each wavevector.", "The phonons' mesh has 729 wavevectors, and a listed mode's share of the heat is that of all its equivalent wavevectors together. The modes nearest Γ also stand for the longer waves that the mesh misses, so their shares, and those of the lowest frequencies, depend on the mesh.", "Tunnelling between branches is in the conductivity, and is left out of the shares of the heat and of the medians.", "The grains' walls are taken to scatter every phonon.", "An element's sites are numbered in the order in which the structure lists them.", "Wavevectors q are in the reciprocal axes of the conventional cell.", "The remaining notes are on the crystal's structure and ground state.", "In a wide-gap oxide of Ti, V, Nb, Ta, Mo or W, the gap in r²SCAN is typically 0 to 15% below the measured edge of absorption, by our tests."], "structure": {"cell": {"a": 8.427}, "sites": [["Mg", "24d", 0, 0.25, 0.25], ["Ti", "4a", 0, 0, 0], ["O", "8c", 0.25, 0.25, 0.25], ["O", "24e", 0.2319, 0, 0]], "relaxed_in": "r²SCAN", "starting_structure": "a calculated one, made by putting other elements into a structure from the Materials Project or the Crystallography Open Database and relaxing it with the learned potential PET-OMat"}, "values": {"conductivity_W_per_m_K": 6.1, "isotopically_pure_conductivity_W_per_m_K": 6.2, "conductivity_in_100_nm_grains_W_per_m_K": 4.9, "frequency_below_which_heat_is_carried_in_100_nm_grains_cm-1": {"50%": 140, "90%": 392}, "percent_of_heat_by_the_lowest_three_branches_in_100_nm_grains": 71, "lattice_thermal_diffusivity_mm2_per_s": 1.6, "isochoric_heat_capacity_MJ_per_m3_K": 3.83, "heat_carriers": {"median_free_path_nm": 16, "median_speed_km_per_s": 5.3, "median_lifetime_ps": 2.9, "percent_of_heat_capacity_that_carries_half_the_heat": 0.64}, "frequency_below_which_heat_is_carried_cm-1": {"50%": 115, "90%": 347}, "percent_of_heat_by_frequency_cm-1": {"0 to 100": 40, "100 to 150": 27, "150 to 200": 11, "200 to 250": 6, "250 to 300": 4, "300 to 350": 2, "350 to 400": 2, "400 to 450": 2, "450 to 500": 2, "over 500": 4}, "percent_of_heat_by_branch": {"1": 19, "2": 34, "3": 25, "4": 1, "5": 1, "6": 1, "7 to 45": 20}, "modes_that_carry_the_most_heat": [{"branch": 3, "at": "q = (1/9, 1/9, 1/9)", "equivalent_wavevectors": 8, "frequency_cm-1": 72, "speed_km_per_s": 9.3, "lifetime_ps": 12, "percent_of_heat": 10.9}, {"branch": 1, "at": "q = (2/9, 0, 0)", "equivalent_wavevectors": 6, "frequency_cm-1": 52, "speed_km_per_s": 5.8, "lifetime_ps": 20, "percent_of_heat": 5.0}, {"branch": 2, "at": "q = (2/9, 0, 0)", "equivalent_wavevectors": 6, "frequency_cm-1": 52, "speed_km_per_s": 5.8, "lifetime_ps": 20, "percent_of_heat": 5.0}, {"branch": 2, "at": "q = (2/9, 2/9, 0)", "equivalent_wavevectors": 12, "frequency_cm-1": 74, "speed_km_per_s": 5.9, "lifetime_ps": 11, "percent_of_heat": 4.9}, {"branch": 2, "at": "q = (4/9, 2/9, 0)", "equivalent_wavevectors": 24, "frequency_cm-1": 114, "speed_km_per_s": 5.5, "lifetime_ps": 5.8, "percent_of_heat": 3.6}, {"branch": 2, "at": "q = (1/3, 1/9, 1/9)", "equivalent_wavevectors": 24, "frequency_cm-1": 82, "speed_km_per_s": 5.3, "lifetime_ps": 5.3, "percent_of_heat": 3.4}, {"branch": 3, "at": "q = (1/3, 1/9, 1/9)", "equivalent_wavevectors": 24, "frequency_cm-1": 128, "speed_km_per_s": 8.3, "lifetime_ps": 1.9, "percent_of_heat": 2.9}, {"branch": 3, "at": "q = (2/9, 2/9, 0)", "equivalent_wavevectors": 12, "frequency_cm-1": 112, "speed_km_per_s": 8.4, "lifetime_ps": 3.1, "percent_of_heat": 2.7}], "heat_capacity_weighted_anharmonic_linewidth_percent_of_frequency": 3.5, "cubic_forces_at_classical_thermal_displacements_percent_of_harmonic": 19, "four_phonon_percent_of_heat_carrying_phonons_scattering": 9, "tunnelling_percent_of_conductivity": 16}, "ground_state": {"method": "r²SCAN", "program": "dft", "energy_above_hull_meV_per_atom": 32, "magnetic_order": "none"}, "notes_on_the_results": {"notes": ["The conductivity would be 10% higher without four-phonon scattering, and unchanged in the relaxation-time approximation.", "Our own correction for the longest sound waves, which phono3py's mesh samples poorly, gives 11% of the conductivity.", "Tunnelling isn't calculated again for the mean values without four-phonon scattering, with one isotope of each element and in grains, but is held at 0.99 W/(m K).", "By the fitted force constants, the lowest optical mode at Γ is 196 cm⁻¹, with 96% of its kinetic energy on Mg; and the lowest mode of the waves that double the cell, at L, is 137 cm⁻¹, moving the atoms mostly across the wavevector, with 42% of its kinetic energy on Mg, 31% on O (25% on O2) and 27% on Ti.", "A separate calculation of its harmonic spectrum, by frozen waves, found no imaginary mode at its own wavevectors."]}, "run_times": {"this_property": ["Drawing of randomly displaced supercells: 1 s on 4 vCPUs (Intel Xeon).", "r²SCAN single point, 28 runs: from 11 s (45 atoms, 4 k-points) to 24 s (75 atoms, 4 k-points) on 4 vCPUs (AMD EPYC), summing to 8.4 min.", "r²SCAN single point, 18 runs: from 7 s (60 atoms, 2×2×2 k-mesh) to 27 s (75 atoms, 2×2×2 k-mesh) on 16 vCPUs (AMD EPYC), summing to 3.7 min.", "r²SCAN DFPT permittivity and Born charges with their ground state (15 atoms, 4×4×4 k-mesh, further k-points of its own for the field's response): 9 s on 4 vCPUs (AMD EPYC).", "phono3py and FourPhonon, phonon Boltzmann transport with three-phonon scattering and randomly sampled four-phonon processes, after a fit of force constants to given forces (15 atoms, 729 three-phonon q-points): 99 s on 16 vCPUs (AMD EPYC).", "Together these used 2.0 vCPU-hours."]}}